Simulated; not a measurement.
{"formula": "GaRhSe3", "space_group": "P2_1/m", "property": "electric field gradients and quadrupole couplings", "method": {"name": "r²SCAN+rVV10", "program": "dft", "known_error": "In our tests on 74 crystals, 83 quadrupole couplings of various elements lay typically 10% from the measured ones, and within 25% four times in five, though small ones can be far off."}, "notes": ["The gradients are for atoms at rest. Vzz is the tensor's principal value of largest size. A coupling is the size of eQVzz/h, for the isotope's tabulated quadrupole moment Q (Stone, IAEA, INDC(NDS)-0833, 2021). A site's number counts its element's sites in the structure's order."], "caution": "Some of these results are doubtful; see the notes after them.", "values": {"sites": {"Ga": {"Vzz_1e21_V_per_m2": 9.1, "asymmetry": 0.75, "Vzz_axis": "at 79° to its shortest bond (to Se)", "isotope": "69Ga", "quadrupole_coupling_size_MHz": 37.6, "highest_NQR_line_MHz": 20.5}, "Rh": {"Vzz_1e21_V_per_m2": 5.35, "asymmetry": 0.6}, "Se1": {"Vzz_1e21_V_per_m2": -9.38, "asymmetry": 0.66}, "Se2": {"Vzz_1e21_V_per_m2": 15.5, "asymmetry": 0.89}, "Se3": {"Vzz_1e21_V_per_m2": 7.73, "asymmetry": 0.49}}}, "structure": {"cell": {"a": 6.33, "b": 3.747, "c": 9.655, "beta": 97.51}, "sites": [["Ga", "2e", 0.0243, 0.25, 0.2504], ["Rh", "2e", 0.4522, 0.25, 0.8309], ["Se", "2e", 0.1442, 0.25, 0.647], ["Se", "2e", 0.398, 0.25, 0.2977], ["Se", "2e", 0.7198, 0.25, 0.052]], "relaxed_in": "r²SCAN+rVV10", "starting_structure": "a calculated one from the Alexandria database"}, "ground_state": {"method": "r²SCAN+rVV10", "program": "dft", "energy_above_hull_meV_per_atom": 68, "magnetic_order": "none"}, "notes_on_the_results": {"notes": ["By Löwdin's projections, Ga's p orbital along the axis of Vzz holds 0.51 electrons, and the two across it 0.59 each on average. These counts move charge from anions to cations, so they compare only between sites with like neighbours, and to about 0.03 electron. In our tests an imbalance of under 0.2 electron followed the gradient poorly.", "Where the asymmetry is near 1, Vzz's sign and axis say little.", "The remaining notes are on the crystal's structure and ground state.", "Another structure of this formula, one from Alexandria in space group Pnma, lies 58 meV per atom below the crystal.", "At its size, the gap in r²SCAN+rVV10 is typically 20 to 40% too narrow, by our tests, and can be under half the real one."]}, "run_times": {"this_property": ["r²SCAN+rVV10 single point with electric field gradients (10 atoms, 168 k-points): 25 s on 4 vCPUs (AMD EPYC).", "r²SCAN+rVV10 single point (10 atoms, 168 k-points): 34 s on 4 vCPUs (AMD EPYC).", "Together these used 3.9 vCPU-minutes."]}}